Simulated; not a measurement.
{"formula": "Eu3GaO6", "space_group": "Cmc2_1", "property": "band gap and magnetic moments under pressure", "method": {"name": "r²SCAN, from cells of slightly less and more volume with the shape and atoms relaxed, at 0 K", "program": "dft", "known_error": "In our tests of r²SCAN on nine mostly stiff crystals without moments, the gap's dE/d ln V was on average 1.0 eV from the measured one and its dE/dP 7 meV per GPa, though a soft crystal's error per GPa can be many times that, and those tests say nothing of a magnet's slopes."}, "notes": ["The remaining notes are on the crystal's structure and ground state.", "r²SCAN puts Eu's filled 4f levels too high, which narrows the gap of a compound of divalent Eu or closes it, and its volume can be 5% too small. It also binds trivalent Eu too weakly, by about 0.6 eV for each Eu atom beyond its usual error, in our test against measurement.", "Beside the open 4f shell of trivalent Ce, Eu or Yb, the gap in r²SCAN usually opens at the 4f levels, and was 4 to 8 times too narrow in our tests on five oxides.", "r²SCAN can choose the wrong magnetic order, or give one to a crystal that really has none."], "caution": "Some of these results are doubtful; see the notes after them.", "values": {"gap_slope_with_pressure_meV_per_GPa": 3.9, "gap_slope_with_log_volume_eV": -0.52, "least_direct_gap_slope_with_log_volume_eV": -0.48, "log_moment_slope_with_log_volume": 0.14, "hydrostatic_bulk_modulus_GPa": 132}, "structure": {"cell": {"a": 9.028, "b": 11.371, "c": 5.489}, "sites": [["Eu", "4a", 0, 0.1053, 0], ["Eu", "8b", 0.1928, 0.3939, 0.0399], ["Ga", "4a", 0, 0.308, 0.5778], ["O", "4a", 0, 0.2859, 0.247], ["O", "4a", 0, 0.4581, 0.7134], ["O", "8b", 0.1542, 0.237, 0.7517], ["O", "8b", 0.1597, 0.0156, 0.2725]], "relaxed_in": "r²SCAN", "starting_structure": "a measured one from the Crystallography Open Database"}, "ground_state": {"method": "r²SCAN", "program": "dft", "energy_above_hull_meV_per_atom": 0, "band_gap_eV": 0.35, "magnetic_order": "ferromagnetic"}, "notes_on_the_results": {"notes": ["With 1% less and more volume (steps of 0.01 in ln V), and the shape and atoms relaxed, in the same magnetic order, the pressure changes by +1.36 and −1.29 GPa, which is a bulk modulus of 132 GPa. Each 1% of volume changes a by 0.38%, b by 0.39% and c by 0.24%.", "The r²SCAN gap changes by +5 meV when squeezed and by −5 meV when stretched, so dE/d ln V is −0.52 eV and dE/dP is 3.9 meV per GPa.", "The least direct gap changes by +5 meV when squeezed and by −5 meV when stretched, so its dE/d ln V is −0.48 eV and its dE/dP is 3.7 meV per GPa.", "The integral of the spin density's size, which is 1.90 μB per atom, changes by −0.13% when squeezed and by +0.14% when stretched, so d ln m/d ln V is 0.14. The net moment doesn't change.", "A slope of under 1 eV in the volume is within the method's error, so even its sign is unsure.", "The remaining notes are on the crystal's structure and ground state.", "Its Eu has a moment of about 6 μB, which marks it as trivalent, or nearly so. The real trivalent ion has no moment in its ground state, since its orbital moment, which is left out here, cancels its spin. r²SCAN also puts its one empty majority-spin 4f level at or just above the Fermi level, which closes any real gap or makes it far too narrow."]}, "run_times": {"this_property": ["r²SCAN relaxation in a fixed cell, 6 runs (20 atoms, 128 k-points, spin-polarised): from 42 s (1 step) to 1.7 min (5 steps) on 16 vCPUs (AMD EPYC), summing to 7.1 min.", "r²SCAN single point with band energies, 3 runs (20 atoms, 128 k-points, spin-polarised): from 35 s (bands at 20 k-points) to 45 s (bands at 41 k-points) on 16 vCPUs (AMD EPYC), summing to 2.0 min.", "Together these used 2.4 vCPU-hours."]}}